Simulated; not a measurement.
{"formula": "La5Rh2Ga5", "space_group": "C2/m", "property": "optical response and colour of a metal", "method": {"name": "r²SCAN", "program": "dft", "known_error": "In our tests on 21 metals, its reflectance near 633 nm missed the measured one by 4 percentage points in the median, but by 19 to 28 in copper, TiN and AuAl₂, and in an earlier test by 38 in VN."}, "notes": ["The spectrum is that of independent particles, without local fields or spin–orbit coupling. The free electrons' damping isn't calculated, but taken as 0.1 eV. The transitions between bands are smeared by 0.1 eV, and their lifetimes, which would smooth peaks and dips, are left out.", "A reflectance is a flat surface's at normal incidence, and the colour is that of its mirror reflection in daylight. They and ε are means over polarisations. The film is free-standing and has that mean ε, and the sunlight is AM1.5G. The sphere is far smaller than the wavelength, and a value for a range is a mean over photon energy.", "r²SCAN misplaces the f levels of La, so the transitions from or to them are unreliable.", "The lowest plasmon is taken as the first energy at which ε₁ rises through zero with an ε₂ under 2, or under 5 if that zero is sharp. The strongest peak of energy loss can lie far higher. Over 8 eV ε₁ often grazes zero, so the plasmon can be many eV wide, and another zero could have counted. Its energy hasn't been tested against measurement."], "structure": {"cell": {"a": 15.32, "b": 4.647, "c": 11.196, "beta": 131.65}, "sites": [["La", "2a", 0, 0, 0], ["La", "4i", 0.1274, 0, 0.4387], ["La", "4i", 0.1853, 0, 0.8332], ["Rh", "4i", 0.3307, 0, 0.726], ["Ga", "2d", 0, 0.5, 0.5], ["Ga", "4i", 0.2614, 0, 0.2929], ["Ga", "4i", 0.4636, 0, 0.1758]], "relaxed_in": "r²SCAN", "starting_structure": "a calculated one from the Alexandria database"}, "values": {"unscreened_plasma_energy_of_free_electrons_eV": 2.46, "least_unscreened_plasma_energy_over_polarisations_eV": 2.2, "polarisation_of_plasmon_and_onset": "in the direction in which the crystal conducts best", "lowest_plasmon_eV": 12.49, "interband_onset_eV": null, "reflectance_percent": {"450 nm": 51, "550 nm": 53, "633 nm": 56, "650 nm": 57}, "permittivity_at_633_nm": {"ε1": -3.1, "ε2": 17}, "interband_ε2": {"0.5 eV": 75, "0.75 eV": 50, "1 eV": 42, "1.25 eV": 33, "1.5 eV": 24, "2 eV": 17, "3 eV": 12, "5 eV": 7.1}, "plasmonic_quality_−ε1/ε2_at_633_nm": 0.18, "colour_CIELAB": {"L*": 78, "a*": 2, "b*": 2, "C*": 3}, "sunlight_absorbed_by_an_opaque_piece_percent": 41, "daylight_through_a_10_nm_film_percent": 28, "width_of_hyperbolic_range_eV": 0.0, "absorption_of_a_small_sphere_in_water_um2_per_um3": {"400 to 700 nm": 19, "700 to 1350 nm": 5.2}, "mean_interband_ε2_from_800_to_2500_nm": 42}, "ground_state": {"method": "r²SCAN", "program": "dft", "energy_above_hull_meV_per_atom": 104, "magnetic_order": "none"}, "notes_on_the_results": {"notes": ["The free electrons' plasma energy is 2.46 eV (2.6 along b, 2.5 at 5° from c and 2.2 nearly perpendicular to the bc plane). The plasmon is given for light polarised in the direction in which the crystal conducts best. That polarisation's ε₁ first rises through zero at 3.95 eV, but with an ε₂ of 7.5 that is too damped to count as a plasmon. The lowest zero that is sharp, or has little loss, is the plasmon at 12.49 eV.", "For light polarised in the direction in which the crystal conducts best, the ε₂ of the transitions between bands is already over 1 at 0.3 eV, the lowest energy that is looked at, so no onset is given. A clear window, in which it stays under 1 just above the plasmon, is looked for only where the plasmon lies under 5 eV.", "At 633 nm, by axis, ε is −6.8 + 14i at 11° from c, −2.8 + 16i along b and 0.37 + 21i at 52° from a. Depending on the polarisation, the reflectance runs from 54 to 60%, a contrast of 5 points by the unrounded values.", "The absorption of a small sphere of it in water has no strong, clear peak between 0.5 and 5 eV, but rises to 71 μm² per μm³ by 5 eV. The sphere's plasmon needs ε₁ near −3.5 and a small ε₂.", "From 1.63 eV to 2.51 eV, ε₁ is negative for one polarisation and positive for another, and that is the widest of several such stretches. But to count as hyperbolic it has to be larger in size than ε₂ in both, and no such range is 0.05 eV wide. Within that stretch it comes nearest at 2.28 eV, where ε is −4.2 + 11i at 13° from c and 2.3 + 21i at 54° from a."]}, "run_times": {"this_property": ["r²SCAN single point with independent-particle optics (12 atoms, 225 k-points, 232 bands, k·p interpolation between the k-points): 1.7 min on 16 vCPUs (Intel Xeon)."]}}